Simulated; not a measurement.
{"formula": "Lu6Ge4O17", "space_group": "P2/c", "property": "point defect", "of": {"defect": "interstitial Lu"}, "method": {"name": "HSE06 supercell at one k-point, with the atoms held where r²SCAN left them after a search in PBEsol, and corrected for its size", "program": "VASP 6.6.1, with our DFT code for the band gap and the permittivities, and pydefect 0.10.1 for the correction", "known_error": "This sort of defect wasn't checked systematically, but donors' levels deeper than 0.1 eV were 0.3 eV from measured ones on average, and anion vacancies' 0.5 eV."}, "notes": ["Charges from +3 to +1 were calculated, in a supercell of 108 atoms whose images lie 12.0 Å apart. There, at one mean-value k-point, away from Γ, VASP relaxed eight defect structures with PBEsol, and then, with r²SCAN, the best at each charge that the defect held. A relaxation stops, often at its first step in the second functional, once it is predicted to gain under 4 meV more in the first or 8 meV in the second, and that gain is counted. One that runs out of steps may have up to 50 meV left. The size correction (after Kumagai and Oba) uses a static permittivity of 9.1 to 12.0 by axis.", "Only its likeliest places were calculated, so a lower one may have been missed. Only the nearest neighbours are listed, so longer bonds may be left out.", "The remaining notes are on the crystal's structure and ground state.", "The gap in r²SCAN is typically 20 to 30% too narrow, by our tests."], "caution": "Some of these results are doubtful; see the notes after them.", "structure": {"cell": {"a": 10.89, "b": 6.868, "c": 10.528, "beta": 111.58}, "sites": [["Lu", "4g", 0.073, 0.1617, 0.4266], ["Lu", "4g", 0.3304, 0.4053, 0.6946], ["Lu", "4g", 0.4515, 0.2533, 0.0256], ["Ge", "4g", 0.117, 0.3613, 0.8967], ["Ge", "4g", 0.2764, 0.0761, 0.229], ["O", "2e", 0, 0.5296, 0.25], ["O", "4g", 0.0549, 0.1558, 0.9488], ["O", "4g", 0.1286, 0.1426, 0.2482], ["O", "4g", 0.1461, 0.4477, 0.5128], ["O", "4g", 0.2573, 0.1122, 0.6119], ["O", "4g", 0.2597, 0.3239, 0.8623], ["O", "4g", 0.344, 0.2764, 0.1722], ["O", "4g", 0.4005, 0.0222, 0.3872], ["O", "4g", 0.4855, 0.4229, 0.6126]], "relaxed_in": "r²SCAN", "starting_structure": "a measured one from the Crystallography Open Database"}, "values": {"host_band_gap_eV": 5.38, "stable_charges": null, "transition_levels": [{"charges": "+3/+1", "above_valence_band_eV": 3.75, "below_conduction_band_eV": 1.63}, {"charges": "+1/0", "above_valence_band_eV": null, "below_conduction_band_eV": null}]}, "ground_state": {"method": "r²SCAN", "program": "our DFT code", "energy_above_hull_meV_per_atom": 14, "magnetic_order": "none"}, "notes_on_the_results": {"notes": ["VASP then ran HSE06 on three of the defect's structures and on the perfect cell, with the atoms held. Those are the states that were stable in r²SCAN or might become so, and the hybrid hasn't tested any other charge. The valence-band top is the perfect cell's highest level, moved by r²SCAN's step from its k-point to the true top, and the gap of 5.4 eV is HSE06's by our DFT code.", "The study in r²SCAN has these doubts. No charge more negative than +1 was calculated. The defect may rearrange again to take more carriers, so which of those are stable isn't known. The hybrid ran only on its structures, so a level beside a charge of 0 isn't settled here either.", "As the Fermi level rises through the gap, the defect's charge seems to go from +3 to +1, then 0. (+3/+1) lies 3.75 eV above the valence-band top and 1.63 eV below the conduction-band bottom. It takes more than one electron at once (negative U), and there the charge +2 lies 0.85 eV higher. (+1/0) is shallow: no supercell had that charge, and a hydrogen-like model with a calculated band mass of 0.42 free-electron masses binds it by roughly 0.054 eV. No negative state was found to be stable in the gap.", "Counting from the valence-band top, the study from r²SCAN's energies, in the same gap, has (+3/+1) at 3.59 eV; (+1/0) shallow, about 0.054 eV from the conduction-band bottom by a hydrogen-like model. Not all of that study's levels are settled.", "At a charge of +3, it has 6 O at 2.20 to 2.37 Å. At a charge of +1, it has 6 O at 2.05 to 2.34 Å, and one O atom has moved 1.6 Å off its site.", "No run was made at a charge of 0, so a deeper state there isn't ruled out. No run was made at a negative charge, since the search stops where PBEsol shows no level of the defect's own for more electrons, so such a state isn't ruled out. No search was made for a distortion that traps its electron on the host's atoms, and one so light is taken to stay free.", "HSE06 often makes so wide a gap too narrow, by a few tenths of an eV or, in the widest, by over 2 eV, so levels may lie further from one edge or both than is given, and one just inside the true gap may be missed."]}, "run_times": {"this_property": ["Our DFT code, r²SCAN single point (54 atoms, 18 k-points): 12 s on 16 vCPUs (AMD EPYC).", "Our DFT code, HSE06 single point with band energies (54 atoms, 12 k-points, bands at 2 k-points): 5.2 min on 32 vCPUs (AMD EPYC).", "Our DFT code, r²SCAN single point with band energies (54 atoms, 45 k-points, bands at 4 k-points): 24 s on 16 vCPUs (AMD EPYC).", "Our DFT code, r²SCAN DFPT Γ-point phonons, permittivity and Born charges with their ground state (54 atoms, 18 k-points, further k-points of its own for the field's response): 8.8 min on 16 vCPUs (AMD EPYC).", "pydefect, finite-size charge corrections, 14 runs: 2 to 3 s each on 4 vCPUs, summing to 34 s.", "Its runs, timed or not, include those on the perfect crystal, and the semilocal search for the defect's structures."]}}